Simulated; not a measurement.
{"formula": "Fr2RbCeCl6", "space_group": "Fm-3m", "property": "Bader charges", "method": {"name": "r²SCAN+U (U = 1 eV on Ce), with Bader's analysis of the density", "program": "our DFT code", "known_error": "In our tests on over 100 crystals, our DFT code's and VASP's mean charges of an element differed by 0.01 e in the median, and by about 0.3 e at most, in perchlorates, where our DFT code's match a calculation with all the electrons."}, "notes": ["A Bader charge is not an oxidation state: in a salt it's usually smaller, and in an alloy it also counts how the atoms share the space.", "Our own script averages the atoms' charges, and gives any maximum of the density on a bond between two like atoms of a non-metal or metalloid to those atoms.", "The values leave out spin–orbit coupling.", "The remaining notes are on the crystal's structure and ground state.", "Nearly all the compounds of Fr from which the hull is built are copies of like elements' compounds, so a missing competing phase is likelier than usual.", "In our tests on UO₂, CeO₂ and CeF₃, the gap in r²SCAN+U was about 1 to 3 eV too narrow (against the measured gaps in Chen and Kaltsoyannis, J. Phys. Chem. C 126, 11426, 2022; Lukens et al., Chemical Science, 2023; and Itoh et al., Journal of Luminescence, 2009).", "r²SCAN+U can choose the wrong magnetic order, or give one to a crystal that really has none."], "caution": "The crystal's structure or ground state is in some doubt; see the notes after the results.", "values": {"mean_charges_e": {"Fr": 0.92, "Rb": 0.85, "Ce": 2.08, "Cl": -0.79}, "mean_basin_volumes_Å3": {"Fr": 51.2, "Rb": 26.3, "Ce": 19.6, "Cl": 40.1}}, "structure": {"cell": {"a": 11.696}, "sites": [["Fr", "8c", 0.25, 0.25, 0.25], ["Rb", "4a", 0, 0, 0], ["Ce", "4b", 0.5, 0.5, 0.5], ["Cl", "24e", 0.2653, 0, 0]], "relaxed_in": "r²SCAN+U (U = 1 eV on Ce)", "starting_structure": "a guess, made by putting other elements into another crystal's structure, with its cell estimated from like compounds, by learned potentials and a fit to DFT's volumes"}, "ground_state": {"method": "r²SCAN+U", "program": "our DFT code", "energy_above_hull_meV_per_atom": 27, "magnetic_order": "ferromagnetic", "kind_of_order_is_decided_in_this_method": false}, "notes_on_the_results": {"notes": ["The basins leave out 3% of the cell, where the density is under 0.001 electrons per bohr³.", "The remaining notes are on the crystal's structure and ground state.", "The magnetic order is undecided, since the lowest states are too close to rank with confidence. The spins lie 8.3 Å or more apart and hardly couple, so they would be paramagnetic at all but the lowest temperatures."]}, "run_times": {"this_property": ["Our DFT code, r²SCAN+U single point with Bader charges (10 atoms, 128 k-points, spin-polarised): 44 s on 4 vCPUs (Intel Xeon)."]}}